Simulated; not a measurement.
{"formula": "PaPd6Cu", "space_group": "P4/mmm", "property": "Bader charges", "method": {"name": "r²SCAN, with Bader's analysis of the density", "program": "our DFT code", "known_error": "In our tests on over 100 crystals, our DFT code's and VASP's mean charges of an element differed by 0.01 e in the median, and by about 0.3 e at most, in perchlorates, where our DFT code's match a calculation with all the electrons."}, "notes": ["A Bader charge is not an oxidation state: in a salt it's usually smaller, and in an alloy it also counts how the atoms share the space.", "Our own script averages the atoms' charges, and gives any maximum of the density on a bond between two like atoms of a non-metal or metalloid to those atoms.", "Electrons between the atoms, as in an electride, count as an atom's unless the density has a maximum there.", "The values leave out spin–orbit coupling.", "The remaining notes are on the crystal's structure and ground state.", "Few compounds of Pa have been made, so a missing competing phase is likelier than usual.", "DFT can miss strong correlation in the 5f bands of protactinium, so the real states at the Fermi level may be quite different."], "structure": {"cell": {"a": 5.638, "c": 3.979}, "sites": [["Pa", "1a", 0, 0, 0], ["Pd", "2f", 0, 0.5, 0], ["Pd", "4k", 0.255, 0.255, 0.5], ["Cu", "1c", 0.5, 0.5, 0]], "relaxed_in": "r²SCAN", "starting_structure": "a calculated one from the Alexandria database"}, "values": {"mean_charges_e": {"Pa": 1.75, "Pd": -0.33, "Cu": 0.24}, "mean_basin_volumes_Å3": {"Pa": 17.1, "Pd": 16.2, "Cu": 12.3}}, "ground_state": {"method": "r²SCAN", "program": "our DFT code", "energy_above_hull_meV_per_atom": 0, "magnetic_order": "none"}, "run_times": {"this_property": ["Our DFT code, r²SCAN single point with Bader charges (8 atoms, 686 k-points): 48 s on 4 vCPUs (Intel Xeon)."]}}